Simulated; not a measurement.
{"step": "Ni(CH2CHCH2)(Cp)* → Ni(CH2CHCH2)* + (Cp)*", "abbreviations": {"Cp": "cyclopentadienyl, C5H5"}, "face": "NiAl(110)", "about": "Part of a network of reactions for the thermal atomic layer deposition of NiAl on itself. The slab was cut from the crystal at rev-vdW-DF2's lattice (a = 2.881 Å), and is 6.2 Å thick, with its lowest 50% of atoms held and Al and Ni outermost. In rev-vdW-DF2 it had the lowest surface energy of 8 endings of 5 low-index faces that aren't polar, each in its smallest cell, at chemical potentials midway between those of the film's equilibria with its two neighbouring solids. In rev-vdW-DF2's tests of this slab with Cl, CO and an adatom, a finer k-mesh than the energies' moved an energy of adsorption by up to 0.02 eV (1.2%), a wider cell (where the site was the same) by 0.01 eV (1.1%), and more held layers by 0.04 eV (2.9%), where the percentages are of those energies' mean size.", "method": "Plane-wave PAW DFT in our DFT code. rev-vdW-DF2 made the structures and vibrations, from starts that learned potentials proposed, and r²SCAN+rVV10, optB88-vdW and RPBE are single points on those structures. optB88-vdW is close kin to rev-vdW-DF2, so their agreement shows little, and RPBE has no dispersion, so it binds large fragments too weakly. A star marks what is adsorbed. Each fragment is alone in its cell on a clean face, where a film that grows is crowded and rough. Energies are electronic, with no zero-point energy unless they say so. The slab is Al32Ni32, with its lowest 32 atoms held, in a cell of 0.94 nm² by 25 Å, with a dipole correction. Its k-mesh is 2×2 shifted for structures and 3×3 for energies, which are extrapolated from a Gaussian smearing of 0.2 eV. Each energy had a search for lower electronic states. rev-vdW-DF2's also tested for a magnet, and the other methods have spin only where it found one. Wavenumbers are with the slab held still, so by the reduced mass the stretch of a bond to one of its atoms is too low, by up to about half where that atom is much the lighter. Reactants and products are each at their lowest found, and apart, from runs that aren't among those timed here. For a metal complex that any cycle doses, a whole silane, H2, O2, O3 and N2O, that is only among the forms in which it lands from the gas. Free molecules and solids were relaxed in rev-vdW-DF2 too, in cells and meshes of their own, and each method has one cutoff for them and the slab. Atoms count as bonded within 1.22 times the sum of their covalent radii plus 0.1 Å, and hollows of different stacking aren't told apart.", "search": "The learned potential PET-MAD began 32 scans, and refined the lowest, which it also tried at 24 other places. Another learned potential climbed from 32 copies of the lowest tops. DFT tried 2 of the lowest paths, and a lower one may exist. Moves between sites and conformers are taken to be faster than the step. One calculator jumped between all these structures, which is the likely cause of any warning on its trajectory's energy.", "known_errors": ["Against 15 barriers of small molecules on Ru, Rh, Ir and NiAl, derived from measurements (three are those of functionals that match molecular beams, one of them RPBE), the mean absolute error was 0.41 eV (46% of the mean size) in rev-vdW-DF2, 0.50 (55%) in r²SCAN+rVV10, 0.35 (39%) in optB88-vdW and 0.16 (18%) in RPBE. On average rev-vdW-DF2 put the 7 from the gas 0.56 eV (77%) too low, the 5 splittings on the surface 0.29 eV (31%) too low and the 3 recombinations 0.28 eV (22%) too high. In rev-vdW-DF2, 29 differences between them of over 0.2 eV (0.87 on average) were 58% off, and 86% had the right sign. So rev-vdW-DF2 missed our pass mark (0.2 eV and 25%, with differences under 50% off and 85% right in sign). RPBE met it. Trends between faces are barely tested. No measured case had a halogen, a precursor or a large ligand, or was on Mo or a silicide.", "In all 26 whole reactions that were checked against tabulated enthalpies (of metal halides, carbonyls and RuO₄), all four methods put the way from the gaseous precursor to the film too far uphill, by a mean 1.6 to 1.9 eV a molecule (47% to 57% of the mean size). Their spread doesn't show this error, and how it's shared among the steps is unknown.", "A random 162 steps were searched again on PET-MAD alone, about three times as hard and from another seed. In rev-vdW-DF2 its top was over 0.1 eV lower (about 14% of a typical barrier) in 24, and that much higher in 11. Only 10 of the lower ones were converged saddles that lead to the products, and those were at most 0.5 eV lower.", "As a test of the program alone, VASP made r²SCAN+rVV10 single points on the same structures for 1099 steps of smaller fragments without spin. Its barriers differed from our DFT code's by a mean 0.004 eV (0.6% of their mean size), and by at most 0.03."], "outcome": "The top is a saddle that was converged on DFT's forces, with a negative curvature along its mode. DFT relaxations from its two sides gave the structures before and after it. Those could stop at 0.05 eV/Å, so either may be a shelf and no true minimum. The saddle's mode hardly changes the reacting Ni–C distance, so it's mainly another motion, such as a turn, a slide or an approach to the slab.", "top_above_the_reactants_eV": {"rev-vdW-DF2": 1.27, "r²SCAN+rVV10": 1.32, "optB88-vdW": 1.29, "RPBE": 1.77, "range": "0.50 eV, 35% of their mean size (0.05 eV without RPBE)"}, "top_above_the_free_molecule_eV": {"rev-vdW-DF2": 0.66, "r²SCAN+rVV10": 0.66, "optB88-vdW": 0.6, "RPBE": 1.95, "range": "1.35 eV, 140% of their mean size (0.06 eV without RPBE)", "signs": "agree"}, "reaction_energy_eV": {"rev-vdW-DF2": -0.82, "r²SCAN+rVV10": -0.98, "optB88-vdW": -0.7, "RPBE": 0.0, "range": "0.98 eV, 157% of their mean size (0.28 eV without RPBE)", "signs": "too near zero to tell"}, "rates": {"about": "By transition-state theory, at kT/h over the highest in free energy of the top and the two sides, with no tunnelling, diffusion or count of equivalent paths. Where two fragments meet, a constant is per site, and is to be multiplied by both coverages. The adsorbate's atoms vibrate harmonically on a rigid slab, with imaginary modes and those under 50 cm⁻¹ raised to that, which understates the entropy of what is loosely bound.", "°C": [200, 300, 400], "forward": {"rev-vdW-DF2_zero_point_change_to_the_top_eV": -0.16, "rev-vdW-DF2_prefactor_over_the_top_at_300_°C_per_s": "1.1e+12", "log10_rate_constant_per_s": {"rev-vdW-DF2": [0.2, 2.3, 3.8], "r²SCAN+rVV10": [-0.4, 1.8, 3.3], "optB88-vdW": [-0.1, 2.0, 3.6], "RPBE": [-5.2, -2.1, 0.0], "range": [5.4, 4.4, 3.8], "range_without_RPBE": [0.6, 0.5, 0.5]}}, "backward": {"rev-vdW-DF2_zero_point_change_to_the_top_eV": -0.08, "rev-vdW-DF2_prefactor_over_the_top_at_300_°C_per_s": "9.7e+12", "log10_rate_constant_per_s": {"rev-vdW-DF2": [-8.5, -4.7, -2.1], "r²SCAN+rVV10": [-10.8, -6.6, -3.7], "optB88-vdW": [-7.4, -3.8, -1.3], "RPBE": [-5.0, -1.9, 0.3], "range": [5.8, 4.7, 4.0], "range_without_RPBE": [3.4, 2.8, 2.4]}}, "from_the_gas": {"about": "Of an ideal gas that is trapped at every collision, and then either leaves or takes this step, on 15 sites a nm².", "collisions_per_site_and_s_at_10_Pa": [6300.0, 5700.0, 5300.0], "log10_chance_per_collision": {"rev-vdW-DF2": [-10.7, -9.5, -8.6], "r²SCAN+rVV10": [-10.6, -9.4, -8.5], "optB88-vdW": [-10.0, -8.9, -8.1], "RPBE": [-24.3, -20.7, -18.2], "range": [14.3, 11.8, 10.1], "range_without_RPBE": [0.7, 0.6, 0.5]}}}, "in_rev-vdW-DF2": {"apart": {"Ni(CH2CHCH2)(Cp)*": "no bond to the slab", "Ni(CH2CHCH2)*": "Ni to 2 Al and 2 Ni", "(Cp)*": "C to 1 Ni (×2); C to 1 Al; C to 1 Al and 1 Ni (×2)"}, "along_the_path": {"before": {"eV_against_the_top_on_the_structures_mesh": -1.24, "parting_Ni1–C18_Å": 2.1, "bonded": "no bond to the slab"}, "top": {"eV_against_the_top_on_the_structures_mesh": 0.0, "parting_Ni1–C18_Å": 2.04, "bonded": "C to 1 Al; C to 1 Ni"}, "after": {"eV_against_the_top_on_the_structures_mesh": -1.77, "parting_Ni1–C18_Å": 3.58, "bonded": "Ni to 2 Al and 1 Ni; C to 1 Al (×2); C to 1 Ni"}}, "at_the_top": {"bonds_to_the_slab_Å": {"C14–Al(s)": [2.25], "C16–Ni(s)": [2.08]}, "own_bonds_Å": {"Ni1–C2": 2.06, "Ni1–C5": 1.95, "C2–C5": 1.41, "Ni1–C7": 2.02, "C5–C7": 1.42, "C10–C12": 1.38, "C12–C14": 1.44, "Ni1–C16": 2.06, "C14–C16": 1.47, "Ni1–H17": 1.73, "C16–H17": 1.21, "Ni1–C18": 2.04, "C10–C18": 1.45, "C16–C18": 1.47}, "bader_charge_e": -0.6, "bader_charges_e": {"Ni1": 0.47, "C2": -0.16, "C5": -0.08, "C7": -0.13, "C10": -0.03, "C12": -0.03, "C14": -0.36, "C16": -0.38, "C18": -0.25}, "work_function_eV": {"clean": 4.89, "with_it": 3.94}, "d_band_centre_of_the_bonded_atoms_when_clean_eV": -1.53, "largest_move_of_a_slab_atom_Å": 0.13, "wavenumbers_cm-1": "51i 25 32 53 63 92 98 122 163 183 239 323 331 362 415 489 561 566 653 675 708 726 736 770 791 814 848 870 880 891 921 955 993 996 1015 1068 1084 1172 1194 1204 1249 1284 1360 1372 1446 1454 1475 1906 2978 3007 3016 3026 3051 3106 3107 3115 3126", "structure_Å": "Ni1 0.00 0.00 3.03; C2 1.59 -1.23 3.46; H3 1.46 -2.08 2.78; H4 2.61 -0.83 3.50; C5 0.70 -1.02 4.53; H6 1.01 -0.39 5.38; C7 -0.67 -1.34 4.38; H8 -1.39 -1.02 5.14; H9 -0.98 -2.17 3.74; C10 -2.29 2.08 3.26; H11 -3.24 1.98 3.78; C12 -1.53 3.22 3.15; H13 -1.74 4.18 3.63; C14 -0.41 2.98 2.28; H15 0.56 3.48 2.39; C16 -0.50 1.59 1.82; H17 0.56 1.00 1.73; C18 -1.68 1.02 2.48; H19 -2.24 0.12 2.16; Al(s) -0.65 3.51 0.12; Ni(s) 0.21 1.07 -0.07"}}, "notes": ["Ni(CH2CHCH2)(Cp)* is taken as it lands from the gas, with no full bond from its Ni to the slab. A form with one may be much lower, and may be the one in which it lands on another face.", "In RPBE the reactant lies above the free molecule at this structure, so that method's rates here mean little."], "run_times": ["a search for a fragment's poses with the learned potential PET-MAD (83 atoms): 592 s on 16 vCPUs (AMD EPYC).", "a search for a step's saddles with the learned potential PET-MAD (83 atoms): 1,768 s on 16 vCPUs (AMD EPYC).", "rev-vdW-DF2 search for a saddle and its ends in our DFT code, with the learned potential PET-MAD choosing the steps, 2 runs (83 atoms): 470 to 2,654 s each on 16 vCPUs (AMD EPYC).", "rev-vdW-DF2 relaxation of a slab in our DFT code (64 atoms): 23 s on 16 vCPUs (AMD EPYC).", "rev-vdW-DF2 single point on a slab in our DFT code, with a search for lower electronic states, 3 runs (64 to 83 atoms): 12 to 253 s each on 16 vCPUs (AMD EPYC).", "r²SCAN+rVV10 single point on a slab in our DFT code, with a search for lower electronic states, 2 runs (64 to 83 atoms): 68 to 148 s each on 16 vCPUs (AMD EPYC).", "optB88-vdW single point on a slab in our DFT code, with a search for lower electronic states, 2 runs (64 to 83 atoms): 25 to 63 s each on 16 vCPUs (AMD EPYC).", "RPBE single point on a slab in our DFT code, with a search for lower electronic states, 2 runs (64 to 83 atoms): 17 to 29 s each on 16 vCPUs (AMD EPYC).", "searches for saddles and their ends with a learned potential, and not DFT (83 atoms): 42 s on one shared H100.", "rev-vdW-DF2 force constants of an adsorbate by finite differences in our DFT code, 4 runs (83 atoms): 298 to 528 s each on 16 vCPUs (AMD EPYC)."]}